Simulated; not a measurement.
{"formula": "K3Ta2AsS11", "space_group": "Cc", "property": "relaxed structure and ground state", "method": {"name": "MS2", "program": "VASP 6.6.1", "in_general": "The crystal is relaxed with density functional theory in VASP, a plane-wave PAW code, using MS2, a meta-GGA functional, with spin. DFT starts from a learned potential's guess (PET-MAD or PET-OMat) where that lies near the starting structure, and from the starting structure too where the guess goes far. A few collinear magnetic orders are tried wherever a moment survives, and the relaxation keeps the starting symmetry unless such an order lowers it. All this is at 0 K, for perfectly ordered crystals, without zero-point energy, spin–orbit coupling, a Hubbard U or long-range dispersion forces. VASP gives the energies, forces and stresses, and our own optimiser moves the atoms and the cell, with the stress corrected for the finite cutoff. In our tests, runs on one structure settled in states up to 0.17 eV per atom apart, and volumes were up to 8% too small."}, "structure": {"cell": {"a": 14.371, "b": 12.756, "c": 9.611, "beta": 99.38}, "sites": [["K", "4a", 0, 0.0658, 0], ["K", "4a", 0.1222, 0.4119, 0.7603], ["K", "4a", 0.2473, 0.0678, 0.6545], ["Ta", "4a", 0.2005, 0.23, 0.2798], ["Ta", "4a", 0.3901, 0.2916, 0.0993], ["As", "4a", 0.4638, 0.1509, 0.8351], ["S", "4a", 0.038, 0.1657, 0.6866], ["S", "4a", 0.0979, 0.3011, 0.0734], ["S", "4a", 0.1178, 0.3477, 0.4265], ["S", "4a", 0.1339, 0.0805, 0.3319], ["S", "4a", 0.2074, 0.2049, 0.0271], ["S", "4a", 0.3026, 0.4543, 0.0381], ["S", "4a", 0.3067, 0.4054, 0.2444], ["S", "4a", 0.331, 0.2516, 0.4789], ["S", "4a", 0.3682, 0.168, 0.31], ["S", "4a", 0.4014, 0.3093, 0.846], ["S", "4a", 0.4086, 0.1017, 0.0337]], "relaxed_in": "MS2", "starting_structure": "a measured one from the Crystallography Open Database", "before_relaxation": {"space_group": "Cc", "cell": {"a": 14.257, "b": 12.415, "c": 9.451, "beta": 100.12}, "sites": [["K", "4a", 0, 0.0671, 0], ["K", "4a", 0.1236, 0.4172, 0.7559], ["K", "4a", 0.2477, 0.0752, 0.6657], ["Ta", "4a", 0.2015, 0.2287, 0.2781], ["Ta", "4a", 0.3895, 0.2894, 0.094], ["As", "4a", 0.4659, 0.1484, 0.8279], ["S", "4a", 0.0386, 0.1686, 0.6828], ["S", "4a", 0.0967, 0.3052, 0.0686], ["S", "4a", 0.1202, 0.3489, 0.4289], ["S", "4a", 0.1321, 0.0787, 0.3321], ["S", "4a", 0.2045, 0.2043, 0.0201], ["S", "4a", 0.3028, 0.4581, 0.035], ["S", "4a", 0.3089, 0.4073, 0.2439], ["S", "4a", 0.336, 0.2475, 0.4804], ["S", "4a", 0.3691, 0.1612, 0.3073], ["S", "4a", 0.3999, 0.3108, 0.8359], ["S", "4a", 0.4057, 0.0947, 0.0237]]}}, "values": {"volume_Å3_per_atom": 25.57, "density_g_per_cm3": 3.46, "formation_energy_eV_per_atom": -0.912, "band_gap_eV": 2.24, "least_direct_gap_eV": 2.3, "magnetic_order": "none"}, "measured": ["Measured at 100 K: a = 14.257 Å, b = 12.415 Å, c = 9.451 Å and β = 100.12° (Bera et al., Journal of the American Chemical Society, 2008; COD 4101693). The relaxed volume is 5.6% larger. In the measured cell, the relaxed fractional coordinates put every atom within 0.16 Å of its measured place."], "notes_on_the_results": {"notes": ["Relaxed K₃Ta₂AsS₁₁: space group Cc, 34 atoms in the primitive cell, 25.57 Å³ per atom, 3.46 g/cm³", "Neighbours: K1 has 10 S at 3.25 to 3.77 Å [2 more S at 4.14 to 4.16 Å]. K2 has 12 S at 3.30 to 4.17 Å and 1 As at 3.94 Å [1 more As at 4.41 Å]. K3 has 7 S at 3.17 to 3.70 Å and 1 As at 3.47 Å [3 more S at 4.01 to 4.11 Å]. Ta1 has 7 S at 2.23 to 2.76 Å [distorted TaS₇ pentagonal bipyramid]. Ta2 has 7 S at 2.22 to 2.83 Å [distorted TaS₇ pentagonal bipyramid]. As has 3 S (1 at 2.22, 1 at 2.25 and 1 at 2.27 Å) and 2 K at 3.47 and 3.94 Å. S1 and S4 have 1 Ta at 2.22 to 2.23 Å and 4 K at 3.17 to 3.45 Å. S2, S6 and S8 have 1 S at 2.07 to 2.10 Å, 1 Ta at 2.45 to 2.47 Å (S–S–Ta 65 to 66°) and 2 K at 3.23 to 3.45 Å. S3 and S11 have 1 As at 2.25 to 2.27 Å, 1 Ta at 2.49 to 2.53 Å (As–S–Ta 91 to 108°) and 2 K at 3.30 to 3.50 Å. S5 has 1 S at 2.10 Å, 2 Ta at 2.47 and 2.83 Å and 3 K (1 at 3.44, 1 at 3.70 and 1 at 3.74 Å). S7 has 1 S at 2.07 Å, 2 Ta at 2.46 and 2.76 Å and 2 K at 3.41 and 3.55 Å. S9 has 1 S at 2.08 Å, 2 Ta at 2.51 and 2.63 Å and 2 K at 3.67 and 3.89 Å. S10 has 1 As at 2.22 Å, 1 Ta at 2.48 Å (As–S–Ta 93°) and 1 K at 3.77 Å. The shortest Ta–Ta distance is 3.55 Å.", "Formation energy: −0.912 eV per atom, from bcc K (space group Im-3m), bcc Ta (space group Im-3m), grey As (space group R-3m) and orthorhombic S₈ (space group Fddd).", "Magnetism: no moments survive from a start with parallel spins.", "Band gap (MS2): 2.24 eV, indirect, from the zone-boundary point k = (1, 0, 0) to a point near k = (0.85, 0.05, −0.58). At their nearest, the two edges' k-points lie 0.28 Å⁻¹ apart. The least direct gap is 2.30 eV, at a point near k = (0.21, 0.79, −0.3). Here k is in the reciprocal axes of the conventional cell."]}, "run_times": {"this_calculation": ["The learned potential PET-MAD, first guess at the structure, which DFT may not use (34 atoms): 16 s on 4 vCPUs (AMD EPYC).", "VASP, MS2 single point, 2 runs (34 atoms): 7.2 min (9 k-points, spin-polarised, light settings) and 10 min (24 k-points) on 16 vCPUs (AMD EPYC).", "The learned potential PET-OMat, finite-difference Hessian to precondition DFT's relaxation (34 atoms): 25 s on 4 vCPUs (AMD EPYC).", "VASP, MS2 relaxation (34 atoms, 9 k-points, 5 steps): 14 min on 16 vCPUs (Intel Xeon).", "VASP, MS2 single point with band energies (34 atoms, 12 k-points, bands at 157 k-points): 69 min on 16 vCPUs (AMD EPYC).", "Together these used 27 vCPU-hours."]}}